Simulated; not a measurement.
{"material": "amorphous SiO₂/largely crystalline HfO₂ with an oxide layer of 75% Al and 25% Ga", "family": "dipole layers between amorphous silica and largely crystalline hafnia", "design": {"dopant": "Ga", "codopant": "Al", "share": 75}, "added_cations_1e14_per_cm2": {"Al": 5.44, "Ga": 1.81}, "method": "Learned potentials made this structure. NEP89 quenched the two films, and PET-MAD relaxed them, and then, with every mass set to 25 u, melted the middle of the stack at 5000 K, held it at 3200 K for 4.5 ps, cooled it to 1400 K in 9 ps and then to 100 K, and relaxed it. r²SCAN at 500 eV (PAW, Γ point, dipole correction) then relaxed it for up to 12 steps, towards 0.12 eV/Å. Atoms tagged 0 stayed where the potentials put them, and those tagged 2 moved as one body. The undoped stacks' and crystalline oxides' values were calculated beforehand in the DFT code, with the same PAW files. A threshold shift is the vacuum step of a blank, which is the same stack with a layer of HfO₂, less this stack's.", "check_against_measurements": "This method missed its check: for six elements, differences between mean shifts were 0.32 V off, where 0.25 was allowed and predicting no change gives 0.44. That supports a large change's direction, and not its size. The other quantities are unchecked. Measured with Al alone, in other stacks: +40 mV for each 10¹⁴/cm² (Suarez-Segovia et al., IEEE Electron Device Letters), and +0.12 V for 0.56 nm of its oxide (Zheng et al., IEEE Transactions on Electron Devices, 2022). No measured shift was compared for Ga.", "limits": "There is no silicon channel, gate metal or fixed charge, and the layer was put at the interface by hand. The potentials have no explicit long-range electrostatics. PET-MAD's energies favour large dipoles more than r²SCAN's do, so it probably exaggerates differences between layers. The slab's free faces can set its gap. The melt's height is fixed by an assumed volume for each oxide, which the added thickness mostly repeats.", "note": "This is one small glass. Its step scatters from glass to glass by 0.6 to 1.2 V, depending on the layer, so only the mean of many is a prediction. A state's shares are as the DFT code divides it among the atoms, and another division would give other shares.", "zero_of_the_shifts": "The blank only adds HfO₂ to HfO₂, which should shift nothing, yet its vacuum step lies 0.26 ± 0.05 V from that of the stack with no layer, for an unknown cause. So the zero of these shifts is unsure by about that much, and those from the blank were mostly more negative than the measured ones.", "threshold_shift_of_all_cells_V": {"mean": 0.193, "standard_error": 0.076, "cells": 128, "mean_from_the_stack_with_no_layer": 0.458}, "r2SCAN": {"vacuum_step_hafnia_less_silica_eV": -2.136, "slab_gap_eV": 4.16, "highest_filled_state_shares": {"O": 0.95, "Si": 0.03, "Hf": 0.0, "Al": 0.01, "Ga": 0.01}, "lowest_empty_state_shares": {"O": 0.4, "Si": 0.0, "Hf": 0.59, "Al": 0.0, "Ga": 0.0}, "threshold_shift_V": 0.517, "largest_force_left_eV_per_angstrom": 0.112, "dopants": {"Al": {"effective_coordination_number": 4.52, "oxygen_bond_angstrom": 1.825, "share_of_its_oxygens_on_Si": 0.52, "share_of_its_oxygens_on_Hf": 0.56}, "Ga": {"effective_coordination_number": 3.81, "oxygen_bond_angstrom": 1.835, "share_of_its_oxygens_on_Si": 0.62, "share_of_its_oxygens_on_Hf": 0.38}}, "Si_O_Si_bridges": 39, "oxygens_on_one_Si": 18, "O_O_bonds": 0}, "structure_from_the_learned_potentials": {"cell_angstrom": [10.5, 10.5, 29.0], "elements": "O O O O O O Si Si O Si Si O Si Si O O O Si O O O O O Si O Si O O O O O O Si O O Si Si Si O Si O O O O Si O O O Si O O Si Si Si O Si O O O Si O Si O O O Si O O O Si O O O Hf O Hf O O Hf O O O O O Hf Hf O O O O O O Hf O Hf O O O O Hf O O O O O O Hf Hf Hf Hf O O Hf O O O Hf Hf O O O Hf O O O Hf Hf Hf O Hf O O O Hf Hf O O Hf O O O O O Hf Al Ga O O O O O O O Al Al O O O O Ga Al Al Al O", "tags": "01001011010111000000111110000110010111011001010100001110001000111111111121122112221212221211211211112221111212112222212221212222212112111211211111111111111111111111", "positions_angstrom": [[6.141, 8.973, 7.665], [8.226, 2.998, 14.431], [9.391, 1.949, 9.425], [10.166, 5.298, 6.619], [0.891, 7.618, 10.143], [6.963, 2.756, 8.778], [8.343, 3.208, 9.547], [8.785, 7.424, 15.978], [1.742, 6.793, 5.847], [4.276, 8.803, 10.908], [8.683, 5.002, 7.225], [0.166, 9.538, 12.409], [7.226, 2.481, 15.535], [1.77, 9.746, 12.719], [5.403, 3.307, 6.82], [3.148, 7.397, 8.024], [1.824, 9.548, 8.348], [3.17, 6.574, 6.619], [3.683, 3.306, 8.798], [4.172, 9.455, 9.414], [5.491, 9.422, 11.793], [9.45, 0.586, 14.174], [9.598, 5.846, 11.052], [3.004, 3.988, 10.241], [4.556, 7.231, 10.625], [0.199, 6.823, 6.369], [8.494, 9.266, 6.941], [4.538, 7.1, 5.891], [6.724, 8.22, 5.37], [2.515, 2.726, 11.135], [2.427, 6.006, 14.724], [7.877, 6.436, 7.004], [0.592, 8.653, 8.935], [1.725, 5.072, 10.306], [10.077, 9.801, 9.418], [9.033, 0.43, 9.883], [0.702, 6.236, 11.006], [6.245, 9.068, 13.215], [7.638, 0.006, 9.179], [8.136, 5.257, 11.52], [5.86, 7.57, 13.606], [3.407, 5.007, 6.871], [8.854, 4.558, 8.798], [2.827, 3.481, 13.648], [5.357, 8.448, 6.308], [7.566, 1.018, 16.101], [4.016, 9.436, 6.65], [2.122, 0.837, 12.896], [8.147, 7.855, 6.159], [7.968, 3.675, 6.54], [6.979, 1.038, 6.832], [7.304, 10.127, 7.653], [1.948, 2.47, 12.626], [5.295, 5.83, 10.273], [8.837, 0.551, 11.483], [4.506, 4.257, 7.786], [0.11, 7.644, 7.771], [5.345, 5.358, 8.7], [7.852, 5.422, 13.078], [3.329, 9.028, 8.099], [9.567, 7.525, 5.391], [6.842, 2.643, 7.168], [8.12, 3.666, 11.074], [7.897, 9.249, 13.058], [2.85, 9.1, 11.7], [9.201, 10.183, 12.789], [4.304, 4.708, 10.951], [1.848, 8.92, 14.183], [6.834, 5.922, 10.749], [3.344, 4.726, 14.623], [1.086, 6.594, 12.519], [5.0, 4.988, 14.805], [0.05, 3.409, 23.628], [4.86, 0.502, 15.858], [4.975, 5.006, 17.817], [0.048, 10.1, 22.103], [5.298, 8.982, 21.816], [7.051, 5.043, 19.784], [5.354, 6.369, 19.378], [5.298, 6.26, 21.616], [5.299, 3.73, 21.806], [7.046, 3.41, 23.626], [3.524, 2.382, 19.852], [8.798, 8.985, 21.81], [5.276, 1.283, 19.402], [7.048, 4.848, 22.097], [0.051, 6.216, 23.568], [0.046, 0.966, 23.58], [4.71, 2.367, 17.616], [1.797, 8.98, 21.811], [0.054, 5.08, 20.006], [3.57, 5.093, 19.994], [1.797, 7.508, 23.2], [3.588, 9.333, 16.271], [1.804, 6.512, 19.509], [8.799, 3.735, 21.814], [5.387, 7.866, 17.942], [3.272, 3.855, 16.086], [7.198, 7.602, 19.585], [7.101, 9.027, 18.17], [5.306, 1.009, 21.619], [8.798, 6.262, 21.614], [3.545, 8.656, 23.63], [7.036, 10.334, 19.847], [3.677, 10.324, 19.899], [0.235, 9.902, 16.244], [3.383, 3.843, 18.427], [1.798, 2.261, 23.205], [8.878, 6.425, 19.48], [5.298, 7.509, 23.203], [8.042, 8.921, 15.914], [8.927, 5.002, 18.07], [0.05, 4.846, 22.097], [3.549, 6.213, 23.572], [1.803, 6.257, 21.614], [0.046, 8.657, 23.627], [3.548, 10.094, 22.102], [0.204, 9.112, 18.267], [7.047, 6.216, 23.571], [7.048, 8.658, 23.629], [8.799, 1.014, 21.619], [1.828, 1.201, 19.559], [1.8, 3.728, 21.81], [7.612, 6.36, 15.754], [3.549, 3.407, 23.627], [3.549, 4.846, 22.097], [8.797, 7.512, 23.199], [5.3, 2.262, 23.201], [3.551, 0.965, 23.571], [8.789, 1.196, 19.489], [1.794, 1.008, 21.622], [9.075, 7.634, 17.66], [5.648, 10.106, 14.341], [7.048, 10.1, 22.104], [0.057, 3.774, 18.392], [0.068, 10.343, 19.931], [1.846, 7.877, 17.937], [8.799, 2.262, 23.205], [1.908, 10.348, 18.078], [0.118, 2.356, 19.844], [7.053, 0.967, 23.579], [5.601, 2.376, 15.166], [1.725, 5.059, 18.101], [3.616, 8.97, 18.282], [1.147, 7.091, 14.165], [6.622, 6.071, 14.236], [3.615, 7.517, 19.717], [6.953, 3.646, 16.713], [1.763, 2.534, 17.903], [6.961, 2.394, 19.449], [2.811, 0.994, 15.515], [0.395, 2.776, 12.866], [10.169, 7.247, 15.161], [5.194, 3.82, 16.346], [7.573, 3.794, 18.406], [0.047, 7.627, 19.728], [8.943, 2.569, 18.043], [8.874, 10.27, 17.983], [5.467, 10.391, 17.783], [1.937, 2.492, 16.003], [1.972, 9.886, 15.748], [9.844, 2.439, 14.198], [8.995, 10.433, 15.937], [0.224, 2.823, 15.685]]}, "structure_after_r2SCAN": {"cell_angstrom": [10.5, 10.5, 29.0], "elements": "O O O O O O Si Si O Si Si O Si Si O O O Si O O O O O Si O Si O O O O O O Si O O Si Si Si O Si O O O O Si O O O Si O O Si Si Si O Si O O O Si O Si O O O Si O O O Si O O O Hf O Hf O O Hf O O O O O Hf Hf O O O O O O Hf O Hf O O O O Hf O O O O O O Hf Hf Hf Hf O O Hf O O O Hf Hf O O O Hf O O O Hf Hf Hf O Hf O O O Hf Hf O O Hf O O O O O Hf Al Ga O O O O O O O Al Al O O O O Ga Al Al Al O", "tags": "01001011010111000000111110000110010111011001010100001110001000111111111121122112221212221211211211112221111212112222212221212222212112111211211111111111111111111111", "positions_angstrom": [[6.141, 8.973, 7.665], [8.6, 2.683, 14.324], [9.391, 1.949, 9.425], [10.166, 5.298, 6.619], [0.949, 7.586, 10.11], [6.963, 2.756, 8.778], [8.351, 3.195, 9.524], [9.156, 6.994, 15.84], [1.742, 6.793, 5.847], [4.459, 8.719, 10.838], [8.683, 5.002, 7.225], [0.414, 9.362, 12.288], [7.612, 2.07, 15.382], [1.994, 9.532, 12.68], [5.403, 3.307, 6.82], [3.148, 7.397, 8.024], [1.824, 9.548, 8.348], [3.17, 6.574, 6.619], [3.683, 3.306, 8.798], [4.172, 9.455, 9.414], [5.754, 9.254, 11.675], [9.8, 0.286, 14.117], [9.727, 5.768, 10.99], [3.092, 3.938, 10.235], [4.685, 7.16, 10.547], [0.199, 6.823, 6.369], [8.494, 9.266, 6.941], [4.538, 7.1, 5.891], [6.724, 8.22, 5.37], [2.677, 2.616, 11.08], [2.784, 5.687, 14.593], [7.877, 6.436, 7.004], [0.592, 8.653, 8.935], [1.819, 4.998, 10.227], [10.077, 9.801, 9.418], [9.044, 0.427, 9.88], [0.821, 6.166, 10.923], [6.545, 8.824, 13.054], [7.638, 0.006, 9.179], [8.282, 5.171, 11.483], [6.13, 7.342, 13.483], [3.407, 5.007, 6.871], [8.854, 4.558, 8.798], [3.141, 3.149, 13.616], [5.357, 8.448, 6.308], [7.96, 0.618, 15.974], [4.016, 9.436, 6.65], [2.354, 0.626, 12.847], [8.147, 7.855, 6.159], [7.968, 3.675, 6.54], [6.979, 1.038, 6.832], [7.304, 10.127, 7.653], [2.201, 2.244, 12.558], [5.393, 5.748, 10.281], [8.993, 0.472, 11.501], [4.506, 4.257, 7.786], [0.11, 7.644, 7.771], [5.345, 5.358, 8.7], [8.131, 5.285, 13.057], [3.329, 9.028, 8.099], [9.567, 7.525, 5.391], [6.842, 2.643, 7.168], [8.184, 3.59, 11.065], [8.202, 8.972, 12.904], [3.082, 8.918, 11.689], [9.456, 9.983, 12.688], [4.391, 4.64, 10.975], [2.119, 8.644, 14.1], [6.931, 5.825, 10.775], [3.709, 4.411, 14.537], [1.315, 6.434, 12.415], [5.358, 4.674, 14.68], [0.568, 2.773, 23.422], [5.275, 0.132, 15.777], [5.427, 4.5, 17.653], [0.566, 9.464, 21.897], [5.817, 8.346, 21.609], [7.554, 4.446, 19.598], [5.838, 5.813, 19.195], [5.816, 5.624, 21.41], [5.817, 3.094, 21.6], [7.564, 2.774, 23.419], [4.022, 1.787, 19.678], [9.316, 8.349, 21.604], [5.765, 0.7, 19.236], [7.566, 4.212, 21.89], [0.569, 5.58, 23.362], [0.564, 0.33, 23.374], [5.174, 1.819, 17.405], [2.315, 8.344, 21.605], [0.543, 4.476, 19.796], [4.073, 4.502, 19.822], [2.316, 6.872, 22.994], [4.043, 8.896, 16.082], [2.281, 5.939, 19.313], [9.317, 3.099, 21.608], [5.859, 7.316, 17.758], [3.708, 3.472, 15.964], [7.667, 7.008, 19.403], [7.564, 8.464, 17.999], [5.824, 0.373, 21.413], [9.316, 5.626, 21.407], [4.063, 8.02, 23.424], [7.521, 9.743, 19.685], [4.146, 9.72, 19.69], [0.62, 9.486, 16.116], [3.873, 3.274, 18.266], [2.316, 1.625, 22.998], [9.365, 5.846, 19.284], [5.816, 6.873, 22.996], [8.442, 8.502, 15.794], [9.421, 4.47, 17.849], [0.568, 4.21, 21.89], [4.067, 5.577, 23.366], [2.321, 5.621, 21.408], [0.565, 8.021, 23.421], [4.066, 9.458, 21.896], [0.652, 8.552, 18.076], [7.566, 5.58, 23.365], [7.567, 8.022, 23.422], [9.317, 0.378, 21.413], [2.322, 0.619, 19.343], [2.318, 3.092, 21.604], [7.913, 5.999, 15.697], [4.068, 2.771, 23.421], [4.067, 4.21, 21.891], [9.316, 6.876, 22.992], [5.818, 1.626, 22.995], [4.069, 0.329, 23.365], [9.265, 0.648, 19.312], [2.312, 0.372, 21.416], [9.487, 7.154, 17.513], [6.052, 9.853, 14.209], [7.567, 9.464, 21.898], [0.539, 3.198, 18.133], [0.585, 9.742, 19.733], [2.309, 7.332, 17.753], [9.317, 1.626, 22.999], [2.38, 9.803, 17.815], [0.616, 1.759, 19.601], [7.571, 0.331, 23.373], [6.001, 2.016, 14.984], [2.222, 4.503, 17.92], [4.097, 8.396, 18.061], [1.507, 6.803, 14.061], [6.873, 5.866, 14.183], [4.095, 6.93, 19.509], [7.367, 3.2, 16.585], [2.281, 1.98, 17.716], [7.429, 1.821, 19.271], [3.238, 0.588, 15.386], [0.674, 2.589, 12.855], [10.544, 6.813, 15.062], [5.632, 3.434, 16.147], [8.051, 3.249, 18.234], [0.523, 7.041, 19.528], [9.389, 2.035, 17.879], [9.314, 9.772, 17.824], [5.943, 9.846, 17.625], [2.395, 2.11, 15.794], [2.392, 9.516, 15.714], [10.21, 2.139, 14.191], [9.388, 10.021, 15.829], [0.648, 2.488, 15.676]]}, "run_times": ["melt and quench of 2 cells with the learned potential PET-MAD, 64 runs (164 atoms): 2,020 to 6,448 s each on 4 vCPUs (AMD EPYC, Intel Xeon).", "r²SCAN relaxation, 128 runs (164 atoms): 102 to 666 s each on 16 vCPUs (AMD EPYC, Intel Xeon).", "HSE06 single point, 4 runs (164 atoms): 408 to 1,128 s each on 16 vCPUs (AMD EPYC, Intel Xeon)."]}